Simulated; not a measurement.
{"material": "amorphous Hf₅₉La₄₁ oxide", "nominal_atomic_percent": {"Hf": 21.11, "La": 14.67, "O": 64.22}, "how_its_cells_were_made": "The learned potential PET-MAD-S 1.6 cooled 6 melts of about 100 atoms (starting temperature 4400 to 4500 K) at 97 to 300 K/ps, with its pressure corrected to DFT's, to 45% of their starting temperature, and then to 300 K in a few ps. VASP, in r²SCAN+rVV10 without spin, then relaxed each glass's atoms and volume at 0 K. Springs kept the hot anions from pairing. So fast a quench leaves more disorder than a real glass has, and the composition may really crystallise or unmix.", "cell": "Number 4 of 6. One cell's values scatter about the glass's.", "atoms_in_the_cell": {"Hf": 21, "La": 14, "O": 63}, "structure": {"method": "A learned potential's quench, last relaxed in r²SCAN+rVV10 by our DFT code.", "cubic_cell_side_angstrom": 11.193, "positions_angstrom": {"Hf": [[2.53, 4.78, 3.7], [0.32, 8.7, 9.99], [4.66, 9.73, 8.31], [8.38, 3.62, 4.65], [3.88, 4.39, 8.38], [2.42, 0.88, 7.09], [4.78, 10.17, 4.58], [1.08, 6.12, 8.48], [0.43, 0.4, 1.31], [8.8, 6.09, 6.75], [0.49, 6.49, 5.32], [3.77, 7.19, 10.13], [10.96, 9.28, 6.81], [3.1, 10.42, 10.86], [7.38, 3.83, 8.61], [9.63, 5.76, 2.8], [0.41, 3.37, 6.93], [5.05, 2.71, 5.96], [0.18, 2.55, 4.11], [0.93, 10.23, 4.23], [9.32, 9.26, 1.15]], "La": [[10.41, 0.6, 9.44], [5.42, 4.48, 0.66], [8.16, 8.75, 4.58], [5.85, 1.27, 9.96], [7.94, 0.69, 6.7], [9.42, 6.07, 10.57], [1.54, 7.75, 2.08], [5.76, 8.73, 1.43], [7.37, 0.79, 2.8], [4.74, 6.93, 6.05], [9.03, 2.81, 0.67], [3.45, 1.55, 2.84], [1.58, 4.07, 0.38], [7.84, 8.68, 9.01]], "O": [[7.83, 8.22, 0.13], [1.1, 7.56, 7.0], [4.4, 9.27, 6.44], [0.07, 4.89, 9.79], [10.38, 7.51, 8.79], [1.47, 10.49, 6.2], [3.43, 5.06, 10.31], [7.24, 7.25, 6.22], [10.8, 5.32, 7.11], [5.13, 4.65, 6.8], [10.22, 10.3, 5.13], [8.04, 5.89, 8.59], [3.43, 6.41, 8.16], [0.11, 2.04, 0.13], [10.79, 7.83, 0.55], [9.06, 7.59, 2.62], [6.82, 2.35, 4.79], [0.86, 0.88, 3.26], [0.03, 9.8, 2.3], [0.84, 8.27, 4.39], [0.42, 6.0, 3.24], [2.5, 0.58, 1.03], [2.66, 6.3, 4.98], [7.81, 4.32, 10.63], [9.53, 5.4, 4.8], [0.83, 1.75, 8.11], [9.17, 10.1, 7.58], [0.9, 4.33, 5.1], [6.81, 1.94, 0.82], [3.82, 3.0, 1.06], [6.49, 10.65, 8.42], [3.54, 0.25, 8.87], [5.44, 8.04, 8.98], [5.54, 3.7, 9.49], [0.47, 10.07, 8.5], [2.83, 5.68, 1.97], [7.77, 9.8, 2.39], [4.05, 3.58, 4.28], [6.84, 10.67, 5.08], [1.44, 3.32, 2.73], [7.96, 4.24, 6.59], [10.25, 4.78, 1.18], [3.32, 8.67, 0.69], [6.38, 2.22, 7.5], [9.54, 0.27, 1.07], [3.63, 2.57, 7.45], [9.65, 9.71, 10.31], [1.89, 4.37, 7.86], [8.49, 2.16, 9.1], [2.91, 10.17, 3.73], [9.51, 2.49, 3.26], [9.97, 2.65, 5.79], [7.9, 4.6, 2.92], [0.96, 10.37, 10.96], [5.11, 10.49, 10.94], [3.03, 9.01, 9.34], [5.47, 8.39, 3.94], [9.92, 7.65, 5.94], [5.22, 6.76, 0.29], [4.13, 0.86, 5.6], [1.44, 2.01, 5.66], [5.25, 11.19, 2.85], [1.63, 7.09, 10.22]]}}, "density": {"method": "The volume that VASP's r²SCAN+rVV10 gave after the learned potential's quench.", "known_error": "It was 4% from the measured density (root mean square) in 45 oxide glasses and dense films.", "g_per_cm3": 7.93}, "thermal_conductivity": {"method": "Calculated by the harmonic theory of Allen and Feldman, in r²SCAN+rVV10 without spin, by our plane-wave PAW DFT code. That relaxed the cell's atoms again at its volume, to 0.003 eV/Å, and found its force constants by perturbation theory, at 500 eV and Γ. They were interpolated to 4×4×4 wavevectors, with the long-ranged forces of the Born charges. A mode's diffusivity sums its couplings to the others by the heat flux, and we gave that sum's delta function a Gaussian's standard deviation of 1 meV, which is four spacings of the lower half of the modes. The modes have Bose–Einstein statistics, and the structure is frozen at every temperature. Anharmonicity, the long free paths of sound waves, any electrons' heat and a film's interfaces are left out.", "known_error": "It usually reads low, and it failed its check on films. For about 55 bulk oxide glasses at room temperature, it gave a median 0.8 of the measured value, and 0.65 to 1.1 for eight in ten. About a quarter of those were measured as diffusivities, which we multiplied by our own heat capacities. For 19 oxide and nitride films the median was 0.8 too, but that range was 0.5 to 1.6, and it predicted the changes between one laboratory's films no better than assuming none. In–Zn and In–Ga–Zn oxides read 0.45 to 0.75, and no oxide of Hf or Zr could be checked. Other temperatures are nearly unchecked, and the cold values can be much lower still, as Si₃N₄'s was at 100 K.", "at_300_k_w_per_m_k": 0.754, "along_x_y_and_z_at_300_k_w_per_m_k": [0.668, 0.827, 0.768], "by_temperature_w_per_m_k": {"100 K": 0.403, "150 K": 0.54, "200 K": 0.639, "250 K": 0.707, "300 K": 0.754, "400 K": 0.811, "500 K": 0.842, "600 K": 0.86}}, "dielectric_response": {"method": "Perturbation theory in r²SCAN+rVV10 by our DFT code, on a shifted 2×2×2 mesh, with the ions' part from the harmonic modes at Γ. One soft mode can dominate that part in a cell.", "known_error": "These weren't themselves checked against measurements. In 356 oxide cells both constants were a median 2% above those of a method in VASP, whose static constant erred by about 25% against measured oxides. That one was 1.6 to 1.8 times too high for five of nine films with much La or Zr, and only 0.4 to 0.6 of the four highest measured constants, those of Nb₂O₅, SrTa₂O₆, LaLuO₃ and a bismuth borate.", "electronic_dielectric_constant": 4.24, "static_dielectric_constant": 21.9, "mean_born_charges_e": {"Hf": 4.81, "La": 4.2, "O": -2.54}}, "notes_on_the_results": {"remarks": ["1 of the 6 melts showed Bragg peaks at first, and ended amorphous only when cooled again, faster."]}, "run_times": ["r²SCAN+rVV10 relaxation, perturbation theory with a field and Allen–Feldman sums in our DFT code (98 atoms): 859 s on 16 vCPUs (AMD EPYC)."]}